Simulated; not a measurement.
{"material": "Fm-3m ScS(100) on Fm-3m LaH₂(110)", "family": "joints between two conductors", "design": {"substrate": "LaH2", "film": "ScS", "fit": 1}, "method": "One abrupt interface between two stoichiometric slabs in vacuum, at 0 K, with the film strained to the substrate. Indices are on the axes of each space group's standard setting. Each crystal was relaxed beforehand in r²SCAN+rVV10 in VASP. The learned potential PET-MAD ranked its faces and endings, and with D3 chose the arrangement, and but for magnetic metals and some other magnets set the film's thinning and inner displacements and each slab's far face, which DFT holds as they are. r²SCAN+rVV10 in our DFT code (PAW, 480 eV, dipole correction) relaxed up to 6 Å on each side of the interface, and the same atoms of each slab alone, for up to three pairs of endings. The values are those of the pair with the highest work of separation less the cost of its two cuts, which is the potential's less what the bare slabs gain in DFT.", "check_against_measurements": {"summary": "The works were compared with published values for 30 pairs. The 6 pairs of solid elements, whose values rest on estimated surface energies, were 0.27 J/m² off (root mean square), but the 24 of a metal on a carbide, nitride or boride, mostly measured as liquid drops and then raised by 28% (the median by which the solid metals' calculated surface energies exceed their liquids' measured surface tensions), were 1.3 J/m² too high on average, and their differences hardly beat predicting none (1.15 against 1.26 J/m²). The work functions of 41 faces, nearly all of elements, were 0.31 eV off, and 0.11 eV too low on average. Works between other compounds, and the distance, are unchecked. About a fifth of the library was added after this comparison: most of its magnets, ordered alloys and semimetals, every crystal of over 24 atoms, and those with Pr, Nd or a noble gas.", "properties": {"work of separation": {"bar": "missed, with an error in a change of 1.18 J/m², against a bar of 0.45 and 1.44 for predicting no change", "least_change_taken_as_resolved": "1.45 J/m²"}, "contact potential": {"bar": "missed, with an error in a change of 0.41 eV, against a bar of 0.30 and 0.82 for predicting no change", "least_change_taken_as_resolved": "0.45 eV"}}}, "warnings": ["Nothing tests how far the two crystals would react in time, or whether this interface could be grown. Other faces, endings or oxygen contents can give very different values."], "substrate": {"formula": "LaH2", "space_group": "Fm-3m", "lattice_lengths_A": [5.651, 5.651, 5.651], "face": "(110)", "cells_in_the_ending": 1, "outer_planes_before_relaxing": "LaH₂, LaH₂ at 2.0 Å", "on_the_relaxed_bare_face": "each element's outermost atom lies at a depth of 0.0 Å for H and 0.2 Å for La", "bare_work_function_eV": 1.74}, "film": {"formula": "ScS", "space_group": "Fm-3m", "lattice_lengths_A": [5.205, 5.205, 5.205], "face": "(100)", "cells_in_the_ending": 1, "outer_planes_before_relaxing": "ScS, ScS at 2.6 Å", "on_the_relaxed_bare_face": "each element's outermost atom lies at a depth of 0.0 Å for S and 0.4 Å for Sc", "note": "The lattice lengths are the unstrained crystal's, and the bare levels the strained film's.", "bare_work_function_eV": 2.79}, "fit": "10 cells of ScS(100) on 6 of LaH₂(110), with [021] along [001], in 135.5 Å² and 208 atoms; the film is strained by +3.0% and −2.9% in the plane and +0.2% along its normal", "values": {"work_of_separation_J_per_m2": 0.9, "shortest_distance_across_A": 2.15, "contact_potential_eV": 1.06}, "standard_errors": {}, "definitions": {"work_of_separation_J_per_m2": "The energy to part the interface into two relaxed slabs, with the film still strained.", "shortest_distance_across_A": "The shortest distance between an atom of the substrate and one of the film.", "contact_potential_eV": "The film's work function less the substrate's, on the bare faces that join."}, "search": ["the learned potential PET-MAD, with D3's dispersion, relaxed 32 placings, and has a work of separation of 0.96 J/m² for this one", "LaH₂ ends, before relaxing and in one cell of its face, in LaH₂, LaH₂ at 2.0 Å", "ScS ends, before relaxing and in one cell of its face, in ScS, ScS at 2.6 Å"], "other_endings": [], "bonding": "shortest distance across 2.15 Å (Sc–H, the film's atom first); contacts within 1.17 times their covalent radii and 0.7 Å of both atoms' shortest: Sc–H 3.0 per nm² at 2.15–2.21 Å, S–La 5.9 per nm² at 2.86–3.41 Å, Sc–La 3.0 per nm² at 3.31–3.43 Å", "structure": {"cell_A": [[0.0, 11.302, 0.0], [-11.987, 0.0, 0.0], [0.0, 0.0, 38.4]], "symbols": "La H H La H H La H H La H H La H H La H H La H H La H H La H H La H H La H H La H H La H H La H H La H H La H H La H H La H H La H H La H H La H H La H H La H H La H H La H H La H H La H H La H H La H H La H H La H H La H H La H H La H H La H H La H H Sc S Sc S Sc S Sc S Sc S Sc S Sc S Sc S Sc S Sc S Sc S Sc S Sc S Sc S Sc S Sc S Sc S Sc S Sc S Sc S Sc S Sc S Sc S Sc S Sc S Sc S Sc S Sc S Sc S Sc S Sc S Sc S Sc S Sc S Sc S Sc S Sc S Sc S Sc S Sc S Sc S Sc S Sc S Sc S Sc S Sc S Sc S Sc S Sc S Sc S", "substrate_atoms": 108, "positions_from_the_learned_potential_A": [[-5.99, 2.83, 7.84], [-7.99, 4.14, 7.61], [-7.99, 1.51, 7.61], [-7.99, 0.0, 9.58], [-6.0, 1.39, 9.63], [-6.0, 4.27, 9.63], [-5.99, 2.83, 11.62], [-8.0, 4.26, 11.63], [-7.99, 1.4, 11.63], [-7.98, 0.02, 13.61], [-5.98, 1.43, 13.61], [-6.0, 4.22, 13.64], [-6.02, 2.82, 15.68], [-8.04, 4.22, 15.63], [-7.99, 1.43, 15.62], [-7.72, 11.25, 17.49], [-5.82, 1.56, 17.93], [-6.22, 4.34, 17.47], [-5.99, 8.48, 7.84], [-7.99, 9.8, 7.61], [-7.99, 7.16, 7.61], [-7.99, 5.65, 9.58], [-6.0, 7.04, 9.63], [-6.0, 9.92, 9.63], [-5.99, 8.48, 11.62], [-8.0, 9.91, 11.63], [-7.99, 7.05, 11.63], [-8.01, 5.63, 13.62], [-6.01, 7.05, 13.62], [-5.98, 9.9, 13.61], [-5.98, 8.48, 15.64], [-7.95, 9.84, 15.56], [-8.02, 7.07, 15.6], [-8.23, 5.64, 17.56], [-6.18, 6.85, 17.32], [-5.7, 9.96, 17.59], [-1.99, 2.83, 7.84], [-4.0, 4.14, 7.61], [-3.99, 1.51, 7.61], [-4.0, 0.0, 9.58], [-2.01, 1.39, 9.63], [-2.0, 4.27, 9.63], [-2.0, 2.83, 11.62], [-4.0, 4.26, 11.63], [-4.0, 1.4, 11.63], [-3.99, 0.02, 13.61], [-1.99, 1.43, 13.64], [-2.01, 4.23, 13.61], [-1.96, 2.83, 15.67], [-4.0, 4.19, 15.59], [-3.99, 1.47, 15.59], [-3.76, 0.09, 17.49], [-1.77, 1.32, 17.47], [-2.16, 4.08, 17.93], [-1.99, 8.48, 7.84], [-4.0, 9.8, 7.61], [-3.99, 7.16, 7.61], [-4.0, 5.65, 9.58], [-2.01, 7.04, 9.63], [-2.0, 9.92, 9.63], [-2.0, 8.48, 11.62], [-4.0, 9.91, 11.63], [-4.0, 7.05, 11.63], [-4.0, 5.64, 13.61], [-2.01, 7.06, 13.61], [-1.98, 9.9, 13.62], [-2.01, 8.47, 15.64], [-3.97, 9.89, 15.6], [-4.02, 7.06, 15.6], [-4.23, 5.55, 17.5], [-2.27, 6.97, 17.59], [-1.81, 10.1, 17.34], [-9.99, 2.83, 7.84], [-0.0, 4.14, 7.61], [-11.99, 1.51, 7.61], [-0.0, 0.0, 9.58], [-10.0, 1.39, 9.63], [-9.99, 4.27, 9.63], [-9.99, 2.83, 11.62], [-0.0, 4.26, 11.63], [-0.0, 1.4, 11.63], [-11.97, 0.03, 13.62], [-9.98, 1.44, 13.64], [-10.0, 4.21, 13.64], [-9.98, 2.83, 15.63], [-0.0, 4.23, 15.61], [-11.93, 1.43, 15.63], [-11.73, 0.01, 17.56], [-9.65, 1.19, 18.2], [-10.31, 4.44, 18.19], [-9.99, 8.48, 7.84], [-0.0, 9.8, 7.61], [-11.99, 7.16, 7.61], [-0.0, 5.65, 9.58], [-10.0, 7.04, 9.63], [-9.99, 9.92, 9.63], [-9.99, 8.48, 11.62], [-0.0, 9.91, 11.63], [-0.0, 7.05, 11.63], [-0.01, 5.63, 13.61], [-10.0, 7.04, 13.6], [-9.98, 9.91, 13.6], [-9.99, 8.47, 15.6], [-11.96, 9.88, 15.61], [-0.04, 7.11, 15.56], [-0.26, 5.69, 17.48], [-10.21, 6.94, 17.35], [-9.77, 10.02, 17.33], [-8.17, 9.02, 30.49], [-5.78, 7.89, 30.79], [-5.78, 7.89, 28.11], [-8.18, 9.02, 28.03], [-8.18, 9.02, 25.48], [-5.78, 7.89, 25.48], [-5.77, 7.87, 22.87], [-8.2, 9.02, 22.93], [-8.18, 8.97, 20.46], [-5.74, 7.85, 20.24], [-4.58, 10.15, 30.49], [-2.18, 9.02, 30.79], [-2.18, 9.02, 28.11], [-4.58, 10.15, 28.03], [-4.58, 10.15, 25.48], [-2.18, 9.02, 25.48], [-2.19, 9.03, 22.87], [-4.61, 10.15, 22.96], [-4.7, 10.11, 20.49], [-2.23, 9.05, 20.24], [-0.98, 11.28, 30.49], [-10.57, 10.15, 30.79], [-10.57, 10.15, 28.11], [-0.99, 11.28, 28.03], [-0.99, 11.28, 25.48], [-10.58, 10.15, 25.48], [-10.61, 10.17, 22.84], [-1.01, 11.29, 22.99], [-1.09, 11.27, 20.57], [-10.64, 10.18, 20.22], [-6.97, 5.63, 30.49], [-4.58, 4.5, 30.79], [-4.58, 4.5, 28.11], [-6.98, 5.63, 28.03], [-6.98, 5.63, 25.48], [-4.58, 4.5, 25.48], [-4.57, 4.51, 22.85], [-6.96, 5.62, 22.99], [-6.88, 5.63, 20.57], [-4.55, 4.51, 20.23], [-3.38, 6.76, 30.49], [-0.98, 5.63, 30.79], [-0.98, 5.63, 28.11], [-3.38, 6.76, 28.03], [-3.38, 6.76, 25.48], [-0.99, 5.63, 25.48], [-0.96, 5.63, 22.86], [-3.36, 6.76, 22.96], [-3.27, 6.79, 20.5], [-0.9, 5.65, 20.29], [-11.77, 7.89, 30.49], [-9.37, 6.76, 30.79], [-9.37, 6.76, 28.11], [-11.77, 7.89, 28.03], [-11.77, 7.89, 25.48], [-9.38, 6.76, 25.48], [-9.34, 6.74, 22.85], [-11.76, 7.89, 22.93], [-11.77, 7.94, 20.46], [-9.32, 6.73, 20.23], [-5.78, 2.24, 30.49], [-3.38, 1.11, 30.79], [-3.38, 1.11, 28.11], [-5.78, 2.24, 28.03], [-5.78, 2.24, 25.48], [-3.38, 1.11, 25.48], [-3.39, 1.1, 22.85], [-5.79, 2.24, 22.8], [-5.79, 2.19, 20.11], [-3.42, 1.09, 20.23], [-2.18, 3.37, 30.49], [-11.77, 2.24, 30.79], [-11.77, 2.24, 28.11], [-2.18, 3.37, 28.03], [-2.18, 3.37, 25.48], [-11.77, 2.24, 25.48], [-11.78, 2.23, 22.8], [-2.18, 3.37, 22.8], [-2.18, 3.42, 20.09], [-11.83, 2.19, 20.12], [-10.57, 4.5, 30.49], [-8.17, 3.37, 30.79], [-8.18, 3.37, 28.11], [-10.58, 4.5, 28.03], [-10.58, 4.5, 25.48], [-8.18, 3.37, 25.48], [-8.17, 3.37, 22.81], [-10.57, 4.48, 22.89], [-10.53, 4.45, 20.33], [-8.13, 3.41, 20.12], [-9.37, 1.11, 30.49], [-6.98, 11.28, 30.79], [-6.98, 11.28, 28.11], [-9.38, 1.11, 28.03], [-9.38, 1.11, 25.48], [-6.98, 11.28, 25.48], [-7.01, 11.28, 22.86], [-9.39, 1.12, 22.89], [-9.42, 1.15, 20.33], [-7.07, 11.26, 20.29]], "relaxed_positions_A": [[-5.99, 2.83, 7.84], [-7.99, 4.14, 7.61], [-7.99, 1.51, 7.61], [-7.99, 0.0, 9.58], [-6.0, 1.39, 9.63], [-6.0, 4.27, 9.63], [-5.99, 2.83, 11.62], [-8.0, 4.26, 11.63], [-7.99, 1.4, 11.63], [-7.99, 0.01, 13.59], [-5.99, 1.42, 13.59], [-5.99, 4.22, 13.63], [-6.01, 2.8, 15.62], [-8.04, 4.2, 15.62], [-8.01, 1.42, 15.64], [-7.67, 11.21, 17.47], [-5.81, 1.6, 17.97], [-6.3, 4.3, 17.41], [-5.99, 8.48, 7.84], [-7.99, 9.8, 7.61], [-7.99, 7.16, 7.61], [-7.99, 5.65, 9.58], [-6.0, 7.04, 9.63], [-6.0, 9.92, 9.63], [-5.99, 8.48, 11.62], [-8.0, 9.91, 11.63], [-7.99, 7.05, 11.63], [-7.99, 5.64, 13.6], [-6.0, 7.07, 13.64], [-5.99, 9.89, 13.6], [-5.99, 8.5, 15.63], [-7.95, 9.85, 15.54], [-8.01, 7.08, 15.6], [-8.27, 5.66, 17.51], [-6.21, 6.8, 17.25], [-5.6, 9.98, 17.67], [-1.99, 2.83, 7.84], [-4.0, 4.14, 7.61], [-3.99, 1.51, 7.61], [-4.0, 0.0, 9.58], [-2.01, 1.39, 9.63], [-2.0, 4.27, 9.63], [-2.0, 2.83, 11.62], [-4.0, 4.26, 11.63], [-4.0, 1.4, 11.63], [-4.02, 0.01, 13.6], [-2.0, 1.43, 13.63], [-2.0, 4.24, 13.59], [-1.98, 2.85, 15.62], [-4.01, 4.17, 15.58], [-3.98, 1.48, 15.58], [-3.68, 0.15, 17.47], [-1.7, 1.36, 17.41], [-2.18, 4.04, 17.96], [-1.99, 8.48, 7.84], [-4.0, 9.8, 7.61], [-3.99, 7.16, 7.61], [-4.0, 5.65, 9.58], [-2.01, 7.04, 9.63], [-2.0, 9.92, 9.63], [-2.0, 8.48, 11.62], [-4.0, 9.91, 11.63], [-4.0, 7.05, 11.63], [-3.97, 5.65, 13.6], [-2.0, 7.07, 13.6], [-1.99, 9.89, 13.64], [-2.0, 8.46, 15.64], [-3.94, 9.89, 15.62], [-4.04, 7.06, 15.62], [-4.31, 5.51, 17.48], [-2.38, 6.96, 17.66], [-1.78, 10.15, 17.26], [-9.99, 2.83, 7.84], [-0.0, 4.14, 7.61], [-11.99, 1.51, 7.61], [-0.0, 0.0, 9.58], [-10.0, 1.39, 9.63], [-9.99, 4.27, 9.63], [-9.99, 2.83, 11.62], [-0.0, 4.26, 11.63], [-0.0, 1.4, 11.63], [-11.99, 0.02, 13.6], [-9.98, 1.46, 13.66], [-10.0, 4.19, 13.66], [-9.99, 2.83, 15.62], [0.02, 4.23, 15.63], [-11.94, 1.45, 15.62], [-11.7, 0.0, 17.52], [-9.6, 1.24, 18.16], [-10.36, 4.39, 18.15], [-9.99, 8.48, 7.84], [-0.0, 9.8, 7.61], [-11.99, 7.16, 7.61], [-0.0, 5.65, 9.58], [-10.0, 7.04, 9.63], [-9.99, 9.92, 9.63], [-9.99, 8.48, 11.62], [-0.0, 9.91, 11.63], [-0.0, 7.05, 11.63], [0.0, 5.64, 13.59], [-9.99, 7.05, 13.59], [-9.99, 9.91, 13.59], [-9.99, 8.48, 15.6], [-11.96, 9.88, 15.6], [-0.04, 7.1, 15.55], [-0.31, 5.72, 17.46], [-10.26, 6.85, 17.25], [-9.72, 10.11, 17.24], [-8.17, 9.01, 30.47], [-5.78, 7.88, 30.78], [-5.78, 7.88, 28.1], [-8.18, 9.02, 28.01], [-8.18, 9.02, 25.47], [-5.78, 7.89, 25.47], [-5.77, 7.87, 22.82], [-8.2, 9.01, 22.9], [-8.17, 8.95, 20.41], [-5.74, 7.83, 20.19], [-4.58, 10.14, 30.47], [-2.18, 9.01, 30.78], [-2.18, 9.02, 28.1], [-4.58, 10.15, 28.01], [-4.58, 10.15, 25.47], [-2.19, 9.02, 25.47], [-2.2, 9.04, 22.83], [-4.61, 10.15, 22.92], [-4.72, 10.09, 20.44], [-2.23, 9.07, 20.19], [-0.98, 11.27, 30.47], [-10.57, 10.14, 30.78], [-10.58, 10.15, 28.1], [-0.99, 11.28, 28.01], [-0.99, 11.28, 25.47], [-10.58, 10.15, 25.47], [-10.61, 10.19, 22.81], [-1.0, 11.29, 22.96], [-1.08, 11.28, 20.54], [-10.62, 10.19, 20.18], [-6.98, 5.62, 30.47], [-4.58, 4.49, 30.78], [-4.58, 4.49, 28.1], [-6.98, 5.62, 28.01], [-6.98, 5.63, 25.47], [-4.58, 4.5, 25.47], [-4.58, 4.51, 22.82], [-6.97, 5.61, 22.96], [-6.89, 5.63, 20.54], [-4.54, 4.53, 20.22], [-3.38, 6.75, 30.47], [-0.98, 5.62, 30.78], [-0.99, 5.62, 28.1], [-3.39, 6.76, 28.01], [-3.39, 6.76, 25.47], [-0.99, 5.63, 25.47], [-0.95, 5.63, 22.83], [-3.36, 6.75, 22.92], [-3.25, 6.81, 20.44], [-0.9, 5.65, 20.26], [-11.77, 7.88, 30.47], [-9.37, 6.75, 30.78], [-9.38, 6.75, 28.1], [-11.78, 7.89, 28.01], [-11.78, 7.89, 25.47], [-9.38, 6.76, 25.47], [-9.34, 6.72, 22.81], [-11.76, 7.89, 22.9], [-11.78, 7.96, 20.41], [-9.33, 6.72, 20.19], [-5.78, 2.23, 30.47], [-3.38, 1.1, 30.78], [-3.38, 1.1, 28.1], [-5.78, 2.23, 28.01], [-5.78, 2.24, 25.47], [-3.39, 1.11, 25.47], [-3.39, 1.1, 22.82], [-5.79, 2.24, 22.8], [-5.78, 2.22, 20.09], [-3.43, 1.08, 20.22], [-2.18, 3.36, 30.47], [-11.77, 2.23, 30.78], [-11.77, 2.23, 28.1], [-2.19, 3.36, 28.01], [-2.19, 3.37, 25.47], [-11.78, 2.24, 25.47], [-11.76, 2.23, 22.76], [-2.18, 3.36, 22.8], [-2.19, 3.39, 20.07], [-11.83, 2.18, 20.09], [-10.57, 4.49, 30.47], [-8.18, 3.36, 30.78], [-8.18, 3.36, 28.1], [-10.58, 4.49, 28.01], [-10.58, 4.5, 25.47], [-8.18, 3.37, 25.47], [-8.2, 3.38, 22.76], [-10.57, 4.49, 22.88], [-10.55, 4.42, 20.3], [-8.13, 3.43, 20.09], [-9.37, 1.1, 30.47], [-6.98, 11.27, 30.78], [-6.98, 11.28, 28.1], [-9.38, 1.1, 28.01], [-9.38, 1.11, 25.47], [-6.98, 11.28, 25.47], [-7.02, 11.28, 22.83], [-9.38, 1.12, 22.88], [-9.41, 1.19, 20.31], [-7.07, 11.26, 20.26]], "largest_force_eV_per_A": 0.034}, "run_times": ["structure search with the learned potential PET-MAD and D3 (208 atoms): 359 s on 16 vCPUs (AMD EPYC).", "r²SCAN+rVV10 relaxation of a slab in our DFT code, 3 runs (100 to 208 atoms): 74 to 733 s each on 16 vCPUs (Intel Xeon).", "r²SCAN+rVV10 single point of a slab in our DFT code (208 atoms): 299 s on 60 vCPUs (AMD EPYC).", "r²SCAN+rVV10 single point of a slab in our DFT code, 2 runs (100 to 108 atoms): 56 to 154 s each on 16 vCPUs (Intel Xeon)."]}